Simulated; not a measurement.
{"formula": "SrMnO3", "space_group": "Pm-3m", "property": "lattice thermal conductivity", "of": {"temperature_K": 300}, "method": {"name": "the phonons' Boltzmann equation with three-phonon, four-phonon and isotope scattering but none by spins, and wave-like tunnelling between branches, on forces from r²SCAN+U", "program": "The DFT code, phono3py 4.13 and FourPhonon 1.3, with our own scripts for the force constants", "known_error": "In our test of r²SCAN near 300 K on 44 crystals that are bonded in three dimensions, it lay typically 13% above single crystals' measured values and 50% above polycrystals', and one in ten was off by a factor of 2. None of those was a metal or a magnet, or held hydrogen."}, "notes": ["The crystal is taken as perfectly ordered, and any mixing of its elements on one kind of site, as in a solid solution, would usually lower the conductivity, and greatly if their masses differ widely.", "The conductivity is a mean over directions, for the perfect lattice as it is at 0 K, whether or not that survives to this temperature.", "The force constants were fitted to the forces in 46 randomly displaced supercells, with Born charges found by perturbation theory with PBEsol+U, on the crystal as relaxed in that, with a U of 3.9 eV on Mn.", "The forces are those of the antiferromagnetic state that was calculated, at 0 K. Heat that the spins carry is left out, and so is their scattering of phonons. That scattering would lower the lattice's part, above all where the spins are disordered. In our test at 300 K, MnF₂, MnO and MnTe, and NiO and Fe₂O₃ with a U, came out at 0.7 to 1.4 times their measured conductivities, but Cr₂O₃ at 3.4 times.", "The strongest bonds set the cubic forces' share, which says little of a loosely held atom.", "The carriers' medians are weighted by the heat that each mode carries, and that of the free path needn't be the product of the other two. These medians follow whichever modes still carry the heat, so more scattering can raise them.", "Branches are counted from the lowest at each wavevector.", "The phonons' mesh has 2,197 wavevectors, and a listed mode's share of the heat is that of all its equivalent wavevectors together. The modes nearest Γ also stand for the longer waves that the mesh misses, so their shares, and those of the lowest frequencies, depend on the mesh.", "Tunnelling between branches is in the conductivity, and is left out of the shares of the heat and of the medians.", "The heat capacity and the diffusivity too are the vibrations' alone.", "Wavevectors q are in the reciprocal axes of the conventional cell.", "The remaining notes are on the crystal's structure and ground state.", "In our tests on oxides, the gap in r²SCAN with a U missed measured ones by 0.5 eV on average, and was about as often too wide as too narrow.", "r²SCAN+U can choose the wrong magnetic order, or give one to a crystal that really has none."], "structure": {"cell": {"a": 3.798}, "sites": [["Sr", "1a", 0, 0, 0], ["Mn", "1b", 0.5, 0.5, 0.5], ["O", "3c", 0, 0.5, 0.5]], "relaxed_in": "r²SCAN+U (U = 1.7 eV on Mn)", "starting_structure": "a calculated one from the Materials Project"}, "values": {"conductivity_W_per_m_K": 8.3, "isotopically_pure_conductivity_W_per_m_K": 8.3, "conductivity_in_100_nm_grains_W_per_m_K": 7.0, "frequency_below_which_heat_is_carried_in_100_nm_grains_cm-1": {"50%": 190, "90%": 373}, "percent_of_heat_by_the_lowest_three_branches_in_100_nm_grains": 43, "lattice_thermal_diffusivity_mm2_per_s": 2.7, "isochoric_heat_capacity_MJ_per_m3_K": 3.02, "heat_carriers": {"median_free_path_nm": 4.3, "median_speed_km_per_s": 4.3, "median_lifetime_ps": 1.1, "percent_of_heat_capacity_that_carries_half_the_heat": 6.0}, "frequency_below_which_heat_is_carried_cm-1": {"50%": 147, "90%": 364}, "percent_of_heat_by_frequency_cm-1": {"0 to 50": 14, "50 to 100": 21, "100 to 150": 16, "150 to 200": 10, "200 to 250": 7, "250 to 300": 8, "300 to 350": 11, "350 to 400": 8, "400 to 450": 1, "over 450": 4}, "percent_of_heat_by_branch": {"1": 15, "2": 15, "3": 21, "4": 5, "5": 5, "6": 7, "7 to 15": 32}, "modes_that_carry_the_most_heat": [{"branch": 3, "at": "q = (1/13, 1/13, 0)", "equivalent_wavevectors": 12, "frequency_cm-1": 72, "speed_km_per_s": 7.2, "lifetime_ps": 11, "percent_of_heat": 4.7}, {"branch": 3, "at": "q = (1/13, 0, 0)", "equivalent_wavevectors": 6, "frequency_cm-1": 48, "speed_km_per_s": 7.2, "lifetime_ps": 18, "percent_of_heat": 4.7}, {"branch": 3, "at": "q = (2/13, 1/13, 0)", "equivalent_wavevectors": 24, "frequency_cm-1": 108, "speed_km_per_s": 6.2, "lifetime_ps": 6.2, "percent_of_heat": 3.2}, {"branch": 1, "at": "q = (1/13, 0, 0)", "equivalent_wavevectors": 6, "frequency_cm-1": 35, "speed_km_per_s": 5.0, "lifetime_ps": 22, "percent_of_heat": 2.7}, {"branch": 2, "at": "q = (1/13, 0, 0)", "equivalent_wavevectors": 6, "frequency_cm-1": 35, "speed_km_per_s": 5.0, "lifetime_ps": 22, "percent_of_heat": 2.7}, {"branch": 2, "at": "q = (1/13, 1/13, 0)", "equivalent_wavevectors": 12, "frequency_cm-1": 48, "speed_km_per_s": 4.8, "lifetime_ps": 12, "percent_of_heat": 2.5}, {"branch": 3, "at": "q = (1/13, 1/13, 1/13)", "equivalent_wavevectors": 8, "frequency_cm-1": 89, "speed_km_per_s": 6.9, "lifetime_ps": 7.7, "percent_of_heat": 1.8}, {"branch": 3, "at": "q = (2/13, 1/13, 1/13)", "equivalent_wavevectors": 24, "frequency_cm-1": 118, "speed_km_per_s": 5.5, "lifetime_ps": 4.0, "percent_of_heat": 1.6}], "heat_capacity_weighted_anharmonic_linewidth_percent_of_frequency": 3.6, "cubic_forces_at_classical_thermal_displacements_percent_of_harmonic": 15, "four_phonon_percent_of_heat_carrying_phonons_scattering": 13, "tunnelling_percent_of_conductivity": 7}, "ground_state": {"method": "r²SCAN+U", "program": "dft", "energy_above_hull_meV_per_atom": 40, "magnetic_order": "antiferromagnetic"}, "notes_on_the_results": {"notes": ["The conductivity would be 18% higher without four-phonon scattering, and 6% lower in the relaxation-time approximation.", "Our own correction for the longest sound waves, which phono3py's mesh samples poorly, gives 8% of the conductivity.", "The grains' walls are taken to scatter every phonon. The conductivity in grains includes 0.60 W/(m K) of tunnelling, which was calculated again with the walls' scattering added to the modes' widths.", "Tunnelling isn't calculated again for the mean values without four-phonon scattering and with one isotope of each element, but is held at 0.59 W/(m K).", "By the fitted force constants, the lowest optical mode at Γ is 182 cm⁻¹, with 54% of its kinetic energy on Sr, 27% on O and 19% on Mn; and the lowest mode of the waves that double the cell, at R, is 27 cm⁻¹, with 100% of its kinetic energy on O. Under 40 cm⁻¹ the fit can be off by tens of cm⁻¹, and can hide a weak instability. A mode can be low because its atoms are heavy, so these shares needn't show which atom is held most loosely.", "A separate calculation of its harmonic spectrum, by frozen waves, found no imaginary mode at its own wavevectors.", "The remaining notes are on the crystal's structure and ground state.", "The crystal lies 40 meV per atom above another structure of this formula, one from the Materials Project in space group C222_1."]}, "run_times": {"this_property": ["Drawing of randomly displaced supercells: 1 s on 4 vCPUs (AMD EPYC).", "r²SCAN+U single point, 50 runs (spin-polarised): from 9 s (30 atoms, 18 k-points) to 38 s (50 atoms, 30 k-points) on 16 vCPUs, summing to 14 min.", "PBEsol+U single point, 14 runs (10 atoms, spin-polarised): from 5 s (5×5×5 k-mesh) to 11 s (8×8×8 k-mesh) on 4 vCPUs, summing to 96 s.", "PBEsol+U search for the lowest filling of the orbitals, 2 runs (10 atoms, 3×3×3 k-mesh, spin-polarised, light settings): 2 s each on 4 vCPUs (AMD EPYC).", "PBEsol+U relaxation (10 atoms, 6×6×6 k-mesh, spin-polarised, 5 steps): 12 s on 4 vCPUs (Intel Xeon).", "PBEsol+U single point with band energies, 2 runs (10 atoms, 7×7×7 k-mesh, spin-polarised): 8 s (bands at 2 k-points) and 12 s (bands at 45 k-points) on 4 vCPUs.", "PBEsol+U DFPT permittivity and Born charges with their ground state (10 atoms, 7×7×7 k-mesh, 10×10×10 k-mesh for the field's response in a reduced basis, 12×12×12 k-mesh for the sum of the electric susceptibility, spin-polarised): 84 s on 16 vCPUs (AMD EPYC).", "phono3py and FourPhonon, phonon Boltzmann transport with three-phonon scattering and randomly sampled four-phonon processes, after a fit of force constants to given forces (5 atoms, 2,197 three-phonon q-points): 77 s on 16 vCPUs (AMD EPYC).", "Together these used 4.5 vCPU-hours."]}}